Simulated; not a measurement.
{"formula": "HfCo2Zn", "space_group": "P4/mmm", "property": "plasma frequency and Fermi velocity", "method": {"name": "r²SCAN", "program": "The DFT code and BoltzTraP2 26.3.1", "known_error": "In our tests on 28 metals, its plasma frequencies missed the measured ones by 13% in the median and were mostly too high, most of all in the magnets Fe and FeSn, at 1.7 and 2.6 times the measured."}, "notes": ["BoltzTraP2 interpolated the bands from 1152 irreducible k-points. The sums over the Fermi surface are at 300 K, without spin–orbit coupling. The plasma frequency is Drude's, unscreened. All electrons are taken to have one mean free path λ, which isn't calculated. Correlations that make electrons heavier are left out.", "These are the figures of the magnetic order that is given, and can change much with that order.", "The remaining notes are on the crystal's structure and ground state.", "r²SCAN puts the magnetic metals Cr, Fe and Co too low in energy beside many of their compounds, so one that has been made can seem unstable, most of all where that element is among its competing phases.", "r²SCAN can give a metal moments that are too large, or that the real one lacks, and can choose the wrong order."], "caution": "The crystal's structure or ground state is in some doubt; see the notes after the results.", "structure": {"cell": {"a": 4.088, "c": 3.216}, "sites": [["Hf", "1a", 0, 0, 0], ["Co", "2e", 0, 0.5, 0.5], ["Zn", "1c", 0.5, 0.5, 0]], "relaxed_in": "r²SCAN", "starting_structure": "a calculated one from the Open Quantum Materials Database"}, "values": {"plasma_frequency_eV": 1.54, "rms_fermi_velocity_1e5_m_per_s": 4.14, "resistivity_times_mean_free_path_1e-16_ohm_m2": 91.3, "lowest_plasma_frequency_eV": 1.43, "highest_plasma_frequency_eV": 1.6, "resistivity_times_mean_free_path_along_best_axis_1e-16_ohm_m2": 89.1, "resistivity_times_mean_free_path_along_worst_axis_1e-16_ohm_m2": 96.0}, "ground_state": {"method": "r²SCAN", "program": "dft", "energy_above_hull_meV_per_atom": 73, "magnetic_order": "antiferromagnetic"}, "notes_on_the_results": {"notes": ["The plasma frequency is 1.60 eV in the ab plane and 1.43 along c, with a root mean square of 1.54. On their own k-mesh, these sums have 0.072 states per eV and atom at the Fermi level.", "The resistivity times λ is 89.1 × 10⁻¹⁶ Ω m² in the ab plane and 96.0 along c, with a harmonic mean of 91.3.", "The remaining notes are on the crystal's structure and ground state.", "Another structure of this formula, one from the Materials Project in space group Fm-3m, lies 43 meV per atom below the crystal."]}, "run_times": {"this_property": ["r²SCAN single point with band energies, 8 runs (8 atoms, 1,960 k-points, spin-polarised): from 14 s (bands at 75 k-points) to 45 s (bands at 320 k-points) on 16 vCPUs (AMD EPYC), summing to 3.7 min.", "BoltzTraP2, band interpolation and Boltzmann transport, 4 runs (8 atoms, 14 bands): from 4 s (75 irreducible k-points) to 15 s (1,152 irreducible k-points) on 4 vCPUs (AMD EPYC), summing to 29 s.", "Together these used 61 vCPU-minutes."]}}